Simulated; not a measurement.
{"material": "amorphous Ba₀.₈Ga₀.₂O₀.₉₄N₀.₁ on GaN", "family": "amorphous insulators on GaN and silicon carbide", "design": {"channel": "GaN", "host": "Ba", "guest": "Ga", "share": 0.2, "nitrogen": 0.1}, "what": "one periodic stack of amorphous Ba₀.₈Ga₀.₂O₀.₉₄N₀.₁ and GaN(0001), with two interfaces", "formula": "Ba40Ga130H18N126O55", "method": "Quenched from the melt with the learned potential PET-MAD, and partly relaxed in r²SCAN with the channel's inner planes held. The barriers use this stack's line-up, HSE06 edges for the channel, and dielectric-dependent PBE0 edges for the vibrating glass. The channel is two mirrored halves, whose backs are capped with hydrogen and face each other across a gap.", "check_against_measurements": {"summary": "Barriers for holes were compared with 18 photoemission values from three groups, mostly of simple oxides on GaN. A change of insulator within one group's values was 0.63 eV off, against 1.03 eV for predicting no change, but among the metal oxides alone it was hardly better than predicting no change. Barriers for electrons failed the same check (1.6 eV off, no better than no change), and oxynitrides, the interface's own dipole and the other properties are unchecked.", "properties": {"barrier for holes": {"bar": "missed, with an error in a change of 0.63 eV, where 0.5 was allowed and predicting no change gives 1.03", "least_change_taken_as_resolved": "0.65 eV"}}, "failed": {"barrier for electrons": "an error in a change of 1.63 eV, against a bar of 0.50 and 1.60 for predicting no change"}}, "known_limit": "Against 12 measured cases on GaN and SiC, ten of this method's conduction edges were within about 0.8 eV, as often high as low. MgO's was about 3 eV too low, and that of an oxide of Al and Ti 1.5 eV too high. So a change in the barrier for electrons between insulators was no better than predicting none.", "caveats": ["By our own rule, a cell is partly crystallised if its cations' strongest Bragg peak is over half a perfect crystal's. Glassy ones have 0.15 to 0.4 of it, and some lie between.", "The hybrid's gaps of these glasses can miss those of real films by about 2 eV either way. Silica's is 9.9 eV against a measured 8.9 (Afanas'ev and Stesmans, 2000), and MgO's barriers on GaN are 2.3 eV for holes and 0.1 for electrons, against a measured 1.2 and 2.8 (Supardan and colleagues, 2019)."], "quench_ps": 13.8, "partly_crystallised": false, "strongest_bragg_peak_of_the_cations": 0.242, "barriers_ev": {"electrons": 0.728, "holes": -0.937}, "r2scan_gap_at_one_k_point_ev": 0.465, "largest_force_left_ev_angstrom": 0.107, "structure_from_learned_potential": {"lattice_angstrom": [[9.567, 5.524, 0.0], [-9.567, 5.524, 0.0], [0.0, 0.0, 53.992]], "sites_fractional": [["Ga", 0.9849, 0.4859, 0.5184], ["Ga", 0.1774, 0.858, 0.52], ["Ga", 0.0035, 0.0149, 0.5234], ["Ga", 0.171, 0.3391, 0.521], ["Ga", 0.33, 0.6676, 0.5108], ["Ga", 0.3301, 0.149, 0.5192], ["Ga", 0.5066, 0.5018, 0.5224], ["Ga", 0.6641, 0.8298, 0.5209], ["Ga", 0.4898, 0.9969, 0.5201], ["Ga", 0.6829, 0.3322, 0.518], ["Ga", 0.8419, 0.6697, 0.522], ["Ga", 0.8369, 0.1849, 0.5163], ["N", 0.1592, 0.6681, 0.5121], ["N", 0.3376, 0.9971, 0.5031], ["N", 0.173, 0.1728, 0.5091], ["N", 0.3387, 0.5024, 0.5081], ["N", 0.4999, 0.835, 0.5076], ["N", 0.5048, 0.3281, 0.5112], ["N", 0.6722, 0.6671, 0.5089], ["N", 0.8326, 0.0078, 0.5103], ["N", 0.6588, 0.1573, 0.5066], ["N", 0.8341, 0.5058, 0.5061], ["N", 0.0025, 0.8451, 0.5099], ["N", 0.0107, 0.3384, 0.5056], ["Ga", 0.1632, 0.6676, 0.4708], ["Ga", 0.3342, 0.0, 0.4691], ["Ga", 0.1668, 0.1664, 0.4723], ["Ga", 0.3341, 0.4966, 0.471], ["Ga", 0.5037, 0.8375, 0.4708], ["Ga", 0.5002, 0.3321, 0.4725], ["Ga", 0.6677, 0.6663, 0.4725], ["Ga", 0.834, 0.0004, 0.4724], ["Ga", 0.6643, 0.1648, 0.4706], ["Ga", 0.8327, 0.5016, 0.4706], ["Ga", 0.9996, 0.8352, 0.4727], ["Ga", 0.0021, 0.3338, 0.4702], ["N", 0.0, 0.5, 0.4597], ["N", 0.1667, 0.8333, 0.4597], ["N", 0.0, 0.0, 0.4597], ["N", 0.1667, 0.3333, 0.4597], ["N", 0.3333, 0.6667, 0.4597], ["N", 0.3333, 0.1667, 0.4597], ["N", 0.5, 0.5, 0.4597], ["N", 0.6667, 0.8333, 0.4597], ["N", 0.5, 0.0, 0.4597], ["N", 0.6667, 0.3333, 0.4597], ["N", 0.8333, 0.6667, 0.4597], ["N", 0.8333, 0.1667, 0.4597], ["Ga", 0.0, 0.5, 0.4235], ["Ga", 0.1667, 0.8333, 0.4235], ["Ga", 0.0, 0.0, 0.4235], ["Ga", 0.1667, 0.3333, 0.4235], ["Ga", 0.3333, 0.6667, 0.4235], ["Ga", 0.3333, 0.1667, 0.4235], ["Ga", 0.5, 0.5, 0.4235], ["Ga", 0.6667, 0.8333, 0.4235], ["Ga", 0.5, 0.0, 0.4235], ["Ga", 0.6667, 0.3333, 0.4235], ["Ga", 0.8333, 0.6667, 0.4235], ["Ga", 0.8333, 0.1667, 0.4235], ["N", 0.1667, 0.6667, 0.4116], ["N", 0.3333, 1.0, 0.4116], ["N", 0.1667, 0.1667, 0.4116], ["N", 0.3333, 0.5, 0.4116], ["N", 0.5, 0.8333, 0.4116], ["N", 0.5, 0.3333, 0.4116], ["N", 0.6667, 0.6667, 0.4116], ["N", 0.8333, 1.0, 0.4116], ["N", 0.6667, 0.1667, 0.4116], ["N", 0.8333, 0.5, 0.4116], ["N", 0.0, 0.8333, 0.4116], ["N", 1.0, 0.3333, 0.4116], ["Ga", 0.1667, 0.6667, 0.3754], ["Ga", 0.3333, 1.0, 0.3754], ["Ga", 0.1667, 0.1667, 0.3754], ["Ga", 0.3333, 0.5, 0.3754], ["Ga", 0.5, 0.8333, 0.3754], ["Ga", 0.5, 0.3333, 0.3754], ["Ga", 0.6667, 0.6667, 0.3754], ["Ga", 0.8333, 1.0, 0.3754], ["Ga", 0.6667, 0.1667, 0.3754], ["Ga", 0.8333, 0.5, 0.3754], ["Ga", 0.0, 0.8333, 0.3754], ["Ga", 1.0, 0.3333, 0.3754], ["N", 0.0, 0.5, 0.3635], ["N", 0.1667, 0.8333, 0.3635], ["N", 0.0, 0.0, 0.3635], ["N", 0.1667, 0.3333, 0.3635], ["N", 0.3333, 0.6667, 0.3635], ["N", 0.3333, 0.1667, 0.3635], ["N", 0.5, 0.5, 0.3635], ["N", 0.6667, 0.8333, 0.3635], ["N", 0.5, 0.0, 0.3635], ["N", 0.6667, 0.3333, 0.3635], ["N", 0.8333, 0.6667, 0.3635], ["N", 0.8333, 0.1667, 0.3635], ["Ga", 0.0, 0.5, 0.3273], ["Ga", 0.1667, 0.8333, 0.3273], ["Ga", 0.0, 0.0, 0.3273], ["Ga", 0.1667, 0.3333, 0.3273], ["Ga", 0.3333, 0.6667, 0.3273], ["Ga", 0.3333, 0.1667, 0.3273], ["Ga", 0.5, 0.5, 0.3273], ["Ga", 0.6667, 0.8333, 0.3273], ["Ga", 0.5, 0.0, 0.3273], ["Ga", 0.6667, 0.3333, 0.3273], ["Ga", 0.8333, 0.6667, 0.3273], ["Ga", 0.8333, 0.1667, 0.3273], ["N", 0.1667, 0.6667, 0.3154], ["N", 0.3333, 1.0, 0.3154], ["N", 0.1667, 0.1667, 0.3154], ["N", 0.3333, 0.5, 0.3154], ["N", 0.5, 0.8333, 0.3154], ["N", 0.5, 0.3333, 0.3154], ["N", 0.6667, 0.6667, 0.3154], ["N", 0.8333, 1.0, 0.3154], ["N", 0.6667, 0.1667, 0.3154], ["N", 0.8333, 0.5, 0.3154], ["N", 0.0, 0.8333, 0.3154], ["N", 1.0, 0.3333, 0.3154], ["H", 0.3333, 1.0, 0.2965], ["H", 0.1667, 0.1667, 0.2965], ["H", 0.3333, 0.5, 0.2965], ["H", 0.5, 0.8333, 0.2965], ["H", 0.6667, 0.6667, 0.2965], ["H", 0.6667, 0.1667, 0.2965], ["H", 0.8333, 0.5, 0.2965], ["H", 0.0, 0.8333, 0.2965], ["H", 1.0, 0.3333, 0.2965], ["Ga", 0.9836, 0.4872, 0.0038], ["Ga", 0.1653, 0.8389, 0.9973], ["Ga", 0.9991, 0.0196, 0.9997], ["Ga", 0.1542, 0.3171, 0.9993], ["Ga", 0.3168, 0.6533, 0.9977], ["Ga", 0.3435, 0.1688, 0.0068], ["Ga", 0.4995, 0.5014, 0.9971], ["Ga", 0.6605, 0.8391, 0.9979], ["Ga", 0.5117, 0.0154, 0.9992], ["Ga", 0.6965, 0.3343, 0.0008], ["Ga", 0.8313, 0.6711, 0.9976], ["Ga", 0.8568, 0.1765, 0.0002], ["N", 0.1551, 0.665, 0.0106], ["N", 0.336, 0.998, 0.012], ["N", 0.1776, 0.1676, 0.0137], ["N", 0.3271, 0.4903, 0.0102], ["N", 0.4878, 0.8307, 0.0097], ["N", 0.5155, 0.3361, 0.0095], ["N", 0.6626, 0.6705, 0.0101], ["N", 0.8264, 0.9968, 0.0128], ["N", 0.681, 0.166, 0.0133], ["N", 0.832, 0.5119, 0.0142], ["N", 0.9996, 0.8446, 0.0094], ["N", 0.0087, 0.3395, 0.0149], ["Ga", 0.166, 0.6671, 0.0473], ["Ga", 0.3333, 0.997, 0.0485], ["Ga", 0.1662, 0.1667, 0.0493], ["Ga", 0.3322, 0.4986, 0.0468], ["Ga", 0.4985, 0.8325, 0.0466], ["Ga", 0.5046, 0.3371, 0.0479], ["Ga", 0.6668, 0.6681, 0.0467], ["Ga", 0.8314, 0.9988, 0.0482], ["Ga", 0.6684, 0.166, 0.0485], ["Ga", 0.8331, 0.5024, 0.0493], ["Ga", 0.9997, 0.8347, 0.0465], ["Ga", 0.0007, 0.3333, 0.0497], ["N", 0.0, 0.5, 0.06], ["N", 0.1667, 0.8333, 0.06], ["N", 0.0, 0.0, 0.06], ["N", 0.1667, 0.3333, 0.06], ["N", 0.3333, 0.6667, 0.06], ["N", 0.3333, 0.1667, 0.06], ["N", 0.5, 0.5, 0.06], ["N", 0.6667, 0.8333, 0.06], ["N", 0.5, 0.0, 0.06], ["N", 0.6667, 0.3333, 0.06], ["N", 0.8333, 0.6667, 0.06], ["N", 0.8333, 0.1667, 0.06], ["Ga", 0.0, 0.5, 0.0962], ["Ga", 0.1667, 0.8333, 0.0962], ["Ga", 0.0, 0.0, 0.0962], ["Ga", 0.1667, 0.3333, 0.0962], ["Ga", 0.3333, 0.6667, 0.0962], ["Ga", 0.3333, 0.1667, 0.0962], ["Ga", 0.5, 0.5, 0.0962], ["Ga", 0.6667, 0.8333, 0.0962], ["Ga", 0.5, 0.0, 0.0962], ["Ga", 0.6667, 0.3333, 0.0962], ["Ga", 0.8333, 0.6667, 0.0962], ["Ga", 0.8333, 0.1667, 0.0962], ["N", 0.1667, 0.6667, 0.1081], ["N", 0.3333, 1.0, 0.1081], ["N", 0.1667, 0.1667, 0.1081], ["N", 0.3333, 0.5, 0.1081], ["N", 0.5, 0.8333, 0.1081], ["N", 0.5, 0.3333, 0.1081], ["N", 0.6667, 0.6667, 0.1081], ["N", 0.8333, 1.0, 0.1081], ["N", 0.6667, 0.1667, 0.1081], ["N", 0.8333, 0.5, 0.1081], ["N", 0.0, 0.8333, 0.1081], ["N", 1.0, 0.3333, 0.1081], ["Ga", 0.1667, 0.6667, 0.1443], ["Ga", 0.3333, 1.0, 0.1443], ["Ga", 0.1667, 0.1667, 0.1443], ["Ga", 0.3333, 0.5, 0.1443], ["Ga", 0.5, 0.8333, 0.1443], ["Ga", 0.5, 0.3333, 0.1443], ["Ga", 0.6667, 0.6667, 0.1443], ["Ga", 0.8333, 1.0, 0.1443], ["Ga", 0.6667, 0.1667, 0.1443], ["Ga", 0.8333, 0.5, 0.1443], ["Ga", 0.0, 0.8333, 0.1443], ["Ga", 1.0, 0.3333, 0.1443], ["N", 0.0, 0.5, 0.1562], ["N", 0.1667, 0.8333, 0.1562], ["N", 0.0, 0.0, 0.1562], ["N", 0.1667, 0.3333, 0.1562], ["N", 0.3333, 0.6667, 0.1562], ["N", 0.3333, 0.1667, 0.1562], ["N", 0.5, 0.5, 0.1562], ["N", 0.6667, 0.8333, 0.1562], ["N", 0.5, 0.0, 0.1562], ["N", 0.6667, 0.3333, 0.1562], ["N", 0.8333, 0.6667, 0.1562], ["N", 0.8333, 0.1667, 0.1562], ["Ga", 0.0, 0.5, 0.1924], ["Ga", 0.1667, 0.8333, 0.1924], ["Ga", 0.0, 0.0, 0.1924], ["Ga", 0.1667, 0.3333, 0.1924], ["Ga", 0.3333, 0.6667, 0.1924], ["Ga", 0.3333, 0.1667, 0.1924], ["Ga", 0.5, 0.5, 0.1924], ["Ga", 0.6667, 0.8333, 0.1924], ["Ga", 0.5, 0.0, 0.1924], ["Ga", 0.6667, 0.3333, 0.1924], ["Ga", 0.8333, 0.6667, 0.1924], ["Ga", 0.8333, 0.1667, 0.1924], ["N", 0.1667, 0.6667, 0.2043], ["N", 0.3333, 1.0, 0.2043], ["N", 0.1667, 0.1667, 0.2043], ["N", 0.3333, 0.5, 0.2043], ["N", 0.5, 0.8333, 0.2043], ["N", 0.5, 0.3333, 0.2043], ["N", 0.6667, 0.6667, 0.2043], ["N", 0.8333, 1.0, 0.2043], ["N", 0.6667, 0.1667, 0.2043], ["N", 0.8333, 0.5, 0.2043], ["N", 0.0, 0.8333, 0.2043], ["N", 1.0, 0.3333, 0.2043], ["H", 0.3333, 1.0, 0.2232], ["H", 0.1667, 0.1667, 0.2232], ["H", 0.3333, 0.5, 0.2232], ["H", 0.5, 0.8333, 0.2232], ["H", 0.6667, 0.6667, 0.2232], ["H", 0.6667, 0.1667, 0.2232], ["H", 0.8333, 0.5, 0.2232], ["H", 0.0, 0.8333, 0.2232], ["H", 1.0, 0.3333, 0.2232], ["Ga", 0.2184, 0.2464, 0.6903], ["Ba", 0.5693, 0.3231, 0.945], ["O", 0.8252, 0.8819, 0.8618], ["O", 0.2464, 0.2586, 0.5984], ["Ba", 0.2414, 0.7912, 0.7557], ["Ba", 0.0593, 0.8903, 0.8457], ["O", 0.9238, 0.8394, 0.6127], ["O", 0.6612, 0.8753, 0.9645], ["Ba", 0.8343, 0.7201, 0.7149], ["Ba", 0.07, 0.0559, 0.7603], ["O", 0.2258, 0.6535, 0.7195], ["N", 0.2875, 0.0147, 0.5485], ["Ba", 0.7515, 0.0479, 0.5737], ["O", 0.08, 0.7291, 0.6655], ["Ba", 0.3359, 0.5145, 0.7406], ["O", 0.2412, 0.5812, 0.8456], ["O", 0.2952, 0.3751, 0.7814], ["Ba", 0.8294, 0.0115, 0.8151], ["Ba", 0.4171, 0.6515, 0.8096], ["O", 0.6069, 0.4943, 0.6235], ["O", 0.5085, 0.8698, 0.5993], ["O", 0.9667, 0.2053, 0.5987], ["O", 0.4721, 0.7775, 0.7645], ["Ba", 0.8428, 0.6912, 0.6494], ["O", 0.3264, 0.0042, 0.6086], ["O", 0.9699, 0.7677, 0.7542], ["Ba", 0.2986, 0.4204, 0.8673], ["O", 0.7495, 0.2403, 0.7477], ["O", 0.1512, 0.6338, 0.5943], ["O", 0.3359, 0.2314, 0.9261], ["N", 0.8124, 0.1175, 0.7052], ["Ba", 0.5079, 0.2062, 0.6374], ["O", 0.8378, 0.5564, 0.7945], ["Ba", 0.2854, 0.4467, 0.9341], ["O", 0.4198, 0.9972, 0.7285], ["O", 0.4909, 0.1519, 0.8072], ["Ba", 0.5922, 0.8855, 0.8766], ["O", 0.4467, 0.7068, 0.656], ["O", 0.5032, 0.0289, 0.6667], ["O", 0.9677, 0.6311, 0.8615], ["Ba", 0.8052, 0.105, 0.9403], ["O", 0.8419, 0.9083, 0.669], ["Ba", 0.0955, 0.8438, 0.5807], ["O", 0.0913, 0.5037, 0.9107], ["Ba", 0.5712, 0.0492, 0.7713], ["O", 0.5395, 0.0938, 0.9679], ["Ba", 0.6817, 0.7028, 0.9371], ["Ba", 0.4997, 0.833, 0.7041], ["Ba", 0.7043, 0.5985, 0.8701], ["O", 0.8354, 0.1249, 0.8881], ["O", 0.475, 0.6253, 0.8983], ["O", 0.8766, 0.9396, 0.9182], ["Ba", 0.8779, 0.3763, 0.8852], ["Ga", 0.4542, 0.0149, 0.8284], ["O", 0.4915, 0.4942, 0.5559], ["Ba", 0.5421, 0.4061, 0.8001], ["Ga", 0.4626, 0.0023, 0.5886], ["N", 0.8006, 0.9937, 0.7618], ["Ba", 0.3919, 0.4687, 0.6408], ["O", 0.1799, 0.8546, 0.9634], ["O", 0.5032, 0.4915, 0.8396], ["O", 0.9977, 0.2688, 0.8087], ["O", 0.6334, 0.8135, 0.554], ["O", 0.3202, 0.956, 0.8509], ["Ba", 0.7062, 0.6719, 0.5833], ["Ba", 0.6434, 0.2219, 0.7055], ["Ga", 0.9173, 0.0429, 0.694], ["Ba", 0.9247, 0.4841, 0.7542], ["O", 0.6803, 0.6974, 0.7825], ["O", 0.3037, 0.2046, 0.663], ["O", 0.8487, 0.3635, 0.9768], ["Ga", 0.8537, 0.1502, 0.7401], ["Ga", 0.6541, 0.8052, 0.758], ["Ba", 0.1197, 0.0233, 0.9378], ["O", 0.8722, 0.6488, 0.5547], ["Ba", 0.6434, 0.9337, 0.6443], ["O", 0.1494, 0.3687, 0.5542], ["Ba", 0.0697, 0.0784, 0.6313], ["N", 0.0914, 0.0681, 0.7039], ["O", 0.04, 0.2883, 0.7514], ["Ba", 0.2522, 0.9569, 0.6903], ["O", 0.8306, 0.6442, 0.9644], ["Ba", 0.3606, 0.6457, 0.5706], ["O", 0.4443, 0.9599, 0.9028], ["O", 0.8337, 0.4957, 0.7074], ["Ba", 0.0476, 0.5145, 0.6886], ["Ba", 0.0063, 0.506, 0.8226], ["O", 0.6247, 0.1761, 0.5952], ["O", 0.0117, 0.0535, 0.5572], ["Ba", 0.2725, 0.7717, 0.6339], ["Ba", 0.4127, 0.1557, 0.8871], ["O", 0.6083, 0.7034, 0.7281], ["Ga", 0.1039, 0.2224, 0.5765], ["N", 0.4146, 0.0014, 0.5529], ["O", 0.8353, 0.3283, 0.5409], ["Ba", 0.2205, 0.716, 0.8805], ["O", 0.6685, 0.3869, 0.8998], ["N", 0.0117, 0.17, 0.9755], ["O", 0.161, 0.5493, 0.7819], ["O", 0.4898, 0.4894, 0.9636], ["Ba", 0.931, 0.4178, 0.5863], ["Ba", 0.4122, 0.8661, 0.9454], ["Ga", 0.9263, 0.0202, 0.8864], ["Ga", 0.8658, 0.7286, 0.7844], ["O", 0.9746, 0.8942, 0.8016], ["O", 0.5565, 0.9293, 0.8254], ["Ba", 0.4468, 0.2679, 0.5756], ["Ba", 0.0226, 0.5918, 0.9484], ["O", 0.2659, 0.6145, 0.9651], ["Ga", 0.1194, 0.3599, 0.7835], ["O", 0.1148, 0.0874, 0.8803]]}, "structure_after_r2scan": {"lattice_angstrom": [[9.567, 5.524, 0.0], [-9.567, 5.524, 0.0], [0.0, 0.0, 53.992]], "sites_fractional": [["Ga", 0.9836, 0.4841, 0.5193], ["Ga", 0.1763, 0.8572, 0.5206], ["Ga", 0.0008, 0.0127, 0.5236], ["Ga", 0.1694, 0.3362, 0.5212], ["Ga", 0.3306, 0.6671, 0.512], ["Ga", 0.3288, 0.1472, 0.5202], ["Ga", 0.5036, 0.4986, 0.5225], ["Ga", 0.6617, 0.8276, 0.5209], ["Ga", 0.4874, 0.9942, 0.5204], ["Ga", 0.6814, 0.3311, 0.5184], ["Ga", 0.8385, 0.6664, 0.5219], ["Ga", 0.8353, 0.1833, 0.5171], ["N", 0.1588, 0.6673, 0.5118], ["N", 0.3365, 0.9968, 0.5032], ["N", 0.1714, 0.1702, 0.5091], ["N", 0.3363, 0.5008, 0.508], ["N", 0.4988, 0.834, 0.5071], ["N", 0.5035, 0.3262, 0.5109], ["N", 0.6696, 0.6646, 0.5087], ["N", 0.8309, 0.0061, 0.51], ["N", 0.6579, 0.1564, 0.5067], ["N", 0.8337, 0.5033, 0.5061], ["N", 0.0003, 0.843, 0.5098], ["N", 0.0088, 0.3368, 0.5059], ["Ga", 0.163, 0.6675, 0.4715], ["Ga", 0.3343, 0.0002, 0.4694], ["Ga", 0.1669, 0.1663, 0.4726], ["Ga", 0.3338, 0.497, 0.4714], ["Ga", 0.5029, 0.8369, 0.471], ["Ga", 0.5, 0.3315, 0.4729], ["Ga", 0.6673, 0.6659, 0.4726], ["Ga", 0.8337, 0.0004, 0.4727], ["Ga", 0.6643, 0.1646, 0.471], ["Ga", 0.8328, 0.5013, 0.4708], ["Ga", 0.9993, 0.8351, 0.473], ["Ga", 0.0019, 0.3338, 0.4706], ["N", 0.0, 0.5, 0.4597], ["N", 0.1667, 0.8333, 0.4597], ["N", 0.0, 0.0, 0.4597], ["N", 0.1667, 0.3333, 0.4597], ["N", 0.3333, 0.6667, 0.4597], ["N", 0.3333, 0.1667, 0.4597], ["N", 0.5, 0.5, 0.4597], ["N", 0.6667, 0.8333, 0.4597], ["N", 0.5, 0.0, 0.4597], ["N", 0.6667, 0.3333, 0.4597], ["N", 0.8333, 0.6667, 0.4597], ["N", 0.8333, 0.1667, 0.4597], ["Ga", 0.0, 0.5, 0.4235], ["Ga", 0.1667, 0.8333, 0.4235], ["Ga", 0.0, 0.0, 0.4235], ["Ga", 0.1667, 0.3333, 0.4235], ["Ga", 0.3333, 0.6667, 0.4235], ["Ga", 0.3333, 0.1667, 0.4235], ["Ga", 0.5, 0.5, 0.4235], ["Ga", 0.6667, 0.8333, 0.4235], ["Ga", 0.5, 0.0, 0.4235], ["Ga", 0.6667, 0.3333, 0.4235], ["Ga", 0.8333, 0.6667, 0.4235], ["Ga", 0.8333, 0.1667, 0.4235], ["N", 0.1667, 0.6667, 0.4116], ["N", 0.3333, 1.0, 0.4116], ["N", 0.1667, 0.1667, 0.4116], ["N", 0.3333, 0.5, 0.4116], ["N", 0.5, 0.8333, 0.4116], ["N", 0.5, 0.3333, 0.4116], ["N", 0.6667, 0.6667, 0.4116], ["N", 0.8333, 1.0, 0.4116], ["N", 0.6667, 0.1667, 0.4116], ["N", 0.8333, 0.5, 0.4116], ["N", 0.0, 0.8333, 0.4116], ["N", 1.0, 0.3333, 0.4116], ["Ga", 0.1667, 0.6667, 0.3754], ["Ga", 0.3333, 1.0, 0.3754], ["Ga", 0.1667, 0.1667, 0.3754], ["Ga", 0.3333, 0.5, 0.3754], ["Ga", 0.5, 0.8333, 0.3754], ["Ga", 0.5, 0.3333, 0.3754], ["Ga", 0.6667, 0.6667, 0.3754], ["Ga", 0.8333, 1.0, 0.3754], ["Ga", 0.6667, 0.1667, 0.3754], ["Ga", 0.8333, 0.5, 0.3754], ["Ga", 0.0, 0.8333, 0.3754], ["Ga", 1.0, 0.3333, 0.3754], ["N", 0.0, 0.5, 0.3635], ["N", 0.1667, 0.8333, 0.3635], ["N", 0.0, 0.0, 0.3635], ["N", 0.1667, 0.3333, 0.3635], ["N", 0.3333, 0.6667, 0.3635], ["N", 0.3333, 0.1667, 0.3635], ["N", 0.5, 0.5, 0.3635], ["N", 0.6667, 0.8333, 0.3635], ["N", 0.5, 0.0, 0.3635], ["N", 0.6667, 0.3333, 0.3635], ["N", 0.8333, 0.6667, 0.3635], ["N", 0.8333, 0.1667, 0.3635], ["Ga", 0.0, 0.5, 0.3273], ["Ga", 0.1667, 0.8333, 0.3273], ["Ga", 0.0, 0.0, 0.3273], ["Ga", 0.1667, 0.3333, 0.3273], ["Ga", 0.3333, 0.6667, 0.3273], ["Ga", 0.3333, 0.1667, 0.3273], ["Ga", 0.5, 0.5, 0.3273], ["Ga", 0.6667, 0.8333, 0.3273], ["Ga", 0.5, 0.0, 0.3273], ["Ga", 0.6667, 0.3333, 0.3273], ["Ga", 0.8333, 0.6667, 0.3273], ["Ga", 0.8333, 0.1667, 0.3273], ["N", 0.1667, 0.6667, 0.3154], ["N", 0.3333, 1.0, 0.3154], ["N", 0.1667, 0.1667, 0.3154], ["N", 0.3333, 0.5, 0.3154], ["N", 0.5, 0.8333, 0.3154], ["N", 0.5, 0.3333, 0.3154], ["N", 0.6667, 0.6667, 0.3154], ["N", 0.8333, 1.0, 0.3154], ["N", 0.6667, 0.1667, 0.3154], ["N", 0.8333, 0.5, 0.3154], ["N", 0.0, 0.8333, 0.3154], ["N", 1.0, 0.3333, 0.3154], ["H", 0.3333, 1.0, 0.2965], ["H", 0.1667, 0.1667, 0.2965], ["H", 0.3333, 0.5, 0.2965], ["H", 0.5, 0.8333, 0.2965], ["H", 0.6667, 0.6667, 0.2965], ["H", 0.6667, 0.1667, 0.2965], ["H", 0.8333, 0.5, 0.2965], ["H", 0.0, 0.8333, 0.2965], ["H", 1.0, 0.3333, 0.2965], ["Ga", 0.983, 0.4868, 0.0035], ["Ga", 0.1658, 0.8362, 0.9978], ["Ga", 0.9974, 0.0187, 0.0005], ["Ga", 0.1524, 0.3163, 0.999], ["Ga", 0.316, 0.6508, 0.9977], ["Ga", 0.3423, 0.1676, 0.007], ["Ga", 0.4984, 0.4985, 0.9968], ["Ga", 0.6599, 0.837, 0.998], ["Ga", 0.511, 0.0129, 0.9985], ["Ga", 0.6961, 0.3353, 0.0003], ["Ga", 0.8333, 0.6723, 0.9977], ["Ga", 0.8555, 0.1735, 0.0001], ["N", 0.1553, 0.663, 0.0108], ["N", 0.3368, 0.9977, 0.0119], ["N", 0.1768, 0.1678, 0.0137], ["N", 0.3271, 0.4891, 0.0102], ["N", 0.4872, 0.8291, 0.0096], ["N", 0.5149, 0.3347, 0.0095], ["N", 0.6624, 0.6685, 0.0099], ["N", 0.8244, 0.9947, 0.0133], ["N", 0.6801, 0.1659, 0.0127], ["N", 0.8321, 0.5118, 0.0141], ["N", 0.0011, 0.845, 0.0097], ["N", 0.0067, 0.3381, 0.0147], ["Ga", 0.1657, 0.6665, 0.0473], ["Ga", 0.3335, 0.9969, 0.0483], ["Ga", 0.1663, 0.167, 0.0493], ["Ga", 0.3321, 0.4983, 0.0467], ["Ga", 0.4982, 0.8324, 0.0464], ["Ga", 0.505, 0.3371, 0.0477], ["Ga", 0.6667, 0.6678, 0.0465], ["Ga", 0.8309, 0.9986, 0.0484], ["Ga", 0.6684, 0.1659, 0.0481], ["Ga", 0.833, 0.5024, 0.0491], ["Ga", 0.9997, 0.8346, 0.0466], ["Ga", 0.0006, 0.3334, 0.0495], ["N", 0.0, 0.5, 0.06], ["N", 0.1667, 0.8333, 0.06], ["N", 0.0, 0.0, 0.06], ["N", 0.1667, 0.3333, 0.06], ["N", 0.3333, 0.6667, 0.06], ["N", 0.3333, 0.1667, 0.06], ["N", 0.5, 0.5, 0.06], ["N", 0.6667, 0.8333, 0.06], ["N", 0.5, 0.0, 0.06], ["N", 0.6667, 0.3333, 0.06], ["N", 0.8333, 0.6667, 0.06], ["N", 0.8333, 0.1667, 0.06], ["Ga", 0.0, 0.5, 0.0962], ["Ga", 0.1667, 0.8333, 0.0962], ["Ga", 0.0, 0.0, 0.0962], ["Ga", 0.1667, 0.3333, 0.0962], ["Ga", 0.3333, 0.6667, 0.0962], ["Ga", 0.3333, 0.1667, 0.0962], ["Ga", 0.5, 0.5, 0.0962], ["Ga", 0.6667, 0.8333, 0.0962], ["Ga", 0.5, 0.0, 0.0962], ["Ga", 0.6667, 0.3333, 0.0962], ["Ga", 0.8333, 0.6667, 0.0962], ["Ga", 0.8333, 0.1667, 0.0962], ["N", 0.1667, 0.6667, 0.1081], ["N", 0.3333, 1.0, 0.1081], ["N", 0.1667, 0.1667, 0.1081], ["N", 0.3333, 0.5, 0.1081], ["N", 0.5, 0.8333, 0.1081], ["N", 0.5, 0.3333, 0.1081], ["N", 0.6667, 0.6667, 0.1081], ["N", 0.8333, 1.0, 0.1081], ["N", 0.6667, 0.1667, 0.1081], ["N", 0.8333, 0.5, 0.1081], ["N", 0.0, 0.8333, 0.1081], ["N", 1.0, 0.3333, 0.1081], ["Ga", 0.1667, 0.6667, 0.1443], ["Ga", 0.3333, 1.0, 0.1443], ["Ga", 0.1667, 0.1667, 0.1443], ["Ga", 0.3333, 0.5, 0.1443], ["Ga", 0.5, 0.8333, 0.1443], ["Ga", 0.5, 0.3333, 0.1443], ["Ga", 0.6667, 0.6667, 0.1443], ["Ga", 0.8333, 1.0, 0.1443], ["Ga", 0.6667, 0.1667, 0.1443], ["Ga", 0.8333, 0.5, 0.1443], ["Ga", 0.0, 0.8333, 0.1443], ["Ga", 1.0, 0.3333, 0.1443], ["N", 0.0, 0.5, 0.1562], ["N", 0.1667, 0.8333, 0.1562], ["N", 0.0, 0.0, 0.1562], ["N", 0.1667, 0.3333, 0.1562], ["N", 0.3333, 0.6667, 0.1562], ["N", 0.3333, 0.1667, 0.1562], ["N", 0.5, 0.5, 0.1562], ["N", 0.6667, 0.8333, 0.1562], ["N", 0.5, 0.0, 0.1562], ["N", 0.6667, 0.3333, 0.1562], ["N", 0.8333, 0.6667, 0.1562], ["N", 0.8333, 0.1667, 0.1562], ["Ga", 0.0, 0.5, 0.1924], ["Ga", 0.1667, 0.8333, 0.1924], ["Ga", 0.0, 0.0, 0.1924], ["Ga", 0.1667, 0.3333, 0.1924], ["Ga", 0.3333, 0.6667, 0.1924], ["Ga", 0.3333, 0.1667, 0.1924], ["Ga", 0.5, 0.5, 0.1924], ["Ga", 0.6667, 0.8333, 0.1924], ["Ga", 0.5, 0.0, 0.1924], ["Ga", 0.6667, 0.3333, 0.1924], ["Ga", 0.8333, 0.6667, 0.1924], ["Ga", 0.8333, 0.1667, 0.1924], ["N", 0.1667, 0.6667, 0.2043], ["N", 0.3333, 1.0, 0.2043], ["N", 0.1667, 0.1667, 0.2043], ["N", 0.3333, 0.5, 0.2043], ["N", 0.5, 0.8333, 0.2043], ["N", 0.5, 0.3333, 0.2043], ["N", 0.6667, 0.6667, 0.2043], ["N", 0.8333, 1.0, 0.2043], ["N", 0.6667, 0.1667, 0.2043], ["N", 0.8333, 0.5, 0.2043], ["N", 0.0, 0.8333, 0.2043], ["N", 1.0, 0.3333, 0.2043], ["H", 0.3333, 1.0, 0.2232], ["H", 0.1667, 0.1667, 0.2232], ["H", 0.3333, 0.5, 0.2232], ["H", 0.5, 0.8333, 0.2232], ["H", 0.6667, 0.6667, 0.2232], ["H", 0.6667, 0.1667, 0.2232], ["H", 0.8333, 0.5, 0.2232], ["H", 0.0, 0.8333, 0.2232], ["H", 1.0, 0.3333, 0.2232], ["Ga", 0.1753, 0.2096, 0.6899], ["Ba", 0.5385, 0.2969, 0.9434], ["O", 0.7792, 0.8517, 0.862], ["O", 0.2285, 0.244, 0.5997], ["Ba", 0.181, 0.7452, 0.7568], ["Ba", 0.001, 0.8469, 0.8448], ["O", 0.9023, 0.822, 0.612], ["O", 0.6627, 0.8712, 0.9645], ["Ba", 0.7736, 0.6776, 0.7142], ["Ba", 0.0153, 0.013, 0.7596], ["O", 0.1657, 0.6159, 0.7188], ["N", 0.2822, 0.006, 0.5488], ["Ba", 0.7381, 0.0358, 0.5755], ["O", 0.0366, 0.6818, 0.6627], ["Ba", 0.274, 0.4678, 0.7405], ["O", 0.1752, 0.5269, 0.8437], ["O", 0.2303, 0.324, 0.7805], ["Ba", 0.7715, 0.9624, 0.8144], ["Ba", 0.358, 0.6037, 0.8096], ["O", 0.5776, 0.4599, 0.6189], ["O", 0.4984, 0.858, 0.5996], ["O", 0.9549, 0.2056, 0.5981], ["O", 0.4134, 0.7324, 0.7631], ["Ba", 0.8111, 0.6586, 0.6481], ["O", 0.3102, 0.9835, 0.6082], ["O", 0.9117, 0.7207, 0.7528], ["Ba", 0.2163, 0.3513, 0.8644], ["O", 0.6933, 0.1944, 0.7453], ["O", 0.1335, 0.6227, 0.5923], ["O", 0.3012, 0.2071, 0.9254], ["N", 0.7614, 0.0742, 0.702], ["Ba", 0.4701, 0.166, 0.6395], ["O", 0.7773, 0.5079, 0.7925], ["Ba", 0.2812, 0.4415, 0.9324], ["O", 0.365, 0.956, 0.7289], ["O", 0.4482, 0.1127, 0.8068], ["Ba", 0.5526, 0.8577, 0.8776], ["O", 0.4134, 0.6661, 0.6533], ["O", 0.4432, 0.9737, 0.6669], ["O", 0.916, 0.5895, 0.861], ["Ba", 0.8006, 0.1015, 0.9404], ["O", 0.8176, 0.8787, 0.6671], ["Ba", 0.0837, 0.8346, 0.5811], ["O", 0.0617, 0.4729, 0.9102], ["Ba", 0.5201, 0.0064, 0.7708], ["O", 0.5378, 0.0824, 0.9666], ["Ba", 0.6794, 0.6976, 0.9373], ["Ba", 0.4393, 0.7898, 0.7061], ["Ba", 0.6352, 0.5564, 0.8711], ["O", 0.7917, 0.0952, 0.8884], ["O", 0.4736, 0.618, 0.9006], ["O", 0.8722, 0.9326, 0.9176], ["Ba", 0.8353, 0.3486, 0.8856], ["Ga", 0.4026, 0.9723, 0.8278], ["O", 0.4822, 0.4839, 0.5555], ["Ba", 0.4845, 0.3613, 0.7999], ["Ga", 0.4501, 0.9888, 0.5889], ["N", 0.7425, 0.9452, 0.7585], ["Ba", 0.3628, 0.4311, 0.6411], ["O", 0.1823, 0.8478, 0.9641], ["O", 0.4367, 0.4444, 0.8389], ["O", 0.9304, 0.2202, 0.8067], ["O", 0.6235, 0.8067, 0.5534], ["O", 0.2628, 0.9162, 0.8488], ["Ba", 0.6913, 0.6629, 0.5833], ["Ba", 0.585, 0.1793, 0.7049], ["Ga", 0.8784, 0.0096, 0.693], ["Ba", 0.8659, 0.4389, 0.7531], ["O", 0.6221, 0.6518, 0.7816], ["O", 0.2664, 0.1652, 0.6636], ["O", 0.847, 0.3671, 0.9761], ["Ga", 0.7983, 0.1046, 0.7377], ["Ga", 0.5947, 0.757, 0.757], ["Ba", 0.0949, 0.0028, 0.942], ["O", 0.8602, 0.6395, 0.5544], ["Ba", 0.6111, 0.9005, 0.6472], ["O", 0.1489, 0.3631, 0.5541], ["Ba", 0.0349, 0.0555, 0.6321], ["N", 0.0488, 0.0332, 0.7044], ["O", 0.9809, 0.244, 0.7495], ["Ba", 0.1959, 0.9101, 0.6916], ["O", 0.8434, 0.6591, 0.9643], ["Ba", 0.3457, 0.6302, 0.5734], ["O", 0.38, 0.9142, 0.9014], ["O", 0.7724, 0.4514, 0.7041], ["Ba", 0.9916, 0.4681, 0.6882], ["Ba", 0.9415, 0.4586, 0.8219], ["O", 0.6104, 0.1628, 0.5959], ["O", 0.0042, 0.0496, 0.5571], ["Ba", 0.2476, 0.7473, 0.6348], ["Ba", 0.3601, 0.1176, 0.8859], ["O", 0.5472, 0.6524, 0.7272], ["Ga", 0.0936, 0.2175, 0.577], ["N", 0.4077, 0.9879, 0.5531], ["O", 0.8331, 0.3261, 0.5415], ["Ba", 0.1732, 0.6795, 0.878], ["O", 0.6149, 0.3441, 0.8979], ["N", 0.0064, 0.1653, 0.9758], ["O", 0.0984, 0.5014, 0.7804], ["O", 0.4856, 0.4792, 0.9634], ["Ba", 0.9034, 0.4086, 0.5881], ["Ba", 0.4029, 0.8524, 0.9445], ["Ga", 0.8905, 0.998, 0.885], ["Ga", 0.8071, 0.6815, 0.783], ["O", 0.9171, 0.8461, 0.8002], ["O", 0.5006, 0.882, 0.8254], ["Ba", 0.443, 0.2692, 0.5794], ["Ba", 0.02, 0.5852, 0.9479], ["O", 0.2617, 0.6059, 0.9652], ["Ga", 0.0559, 0.3122, 0.7822], ["O", 0.0721, 0.0758, 0.8733]]}, "definitions": "The barrier for holes is the channel's valence edge less the insulator's, and that for electrons is the insulator's conduction edge less the channel's. By our own rule, the glass's valence edge passes over one filled level for every 20 anions, which in oxides usually puts it 0.2 to 0.7 eV under the highest, and with nitrogen can put it further. Its conduction edge passes over up to as many empty levels that are spread over fewer than ten atoms.", "run_times": ["r²SCAN and HSE06 on the channel's crystal (4 atoms): 11 s on 16 vCPUs (Intel Xeon).", "melt, quench and vibrations of the glass with PET-MAD, 6 runs (94 atoms): 1,491 to 1,587 s each on 4 vCPUs (AMD EPYC).", "r²SCAN relaxation of the glass in the DFT code, 6 runs (94 atoms): 520 to 1,796 s each on 16 vCPUs (Intel Xeon).", "levels of the glass in the DFT code, once with HSE06 and twice with dielectric-dependent PBE0, 6 runs (94 atoms): 467 to 1,024 s each on 16 vCPUs (Intel Xeon).", "melt and quench of the insulator on the channel with PET-MAD, 10 runs (279 atoms): 1,091 to 1,569 s each on 16 vCPUs (AMD EPYC).", "r²SCAN relaxation of the stack in the DFT code, 10 runs (369 atoms): 704 to 2,047 s each on 16 vCPUs (AMD EPYC, Intel Xeon)."]}